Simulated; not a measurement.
{"title": "A matched pair for the selective deposition of Mo: MoO₂Cl₂, with no inhibitor, on Mo₂N(001) and on HfO₂", "precursor": "MoO₂Cl₂ [dichlorodioxomolybdenum]", "co-reactant": "H₂ [hydrogen]", "series": ["Selective deposition: MoO₂Cl₂ [dichlorodioxomolybdenum], with no inhibitor, on two surfaces. The first is each member in turn, and the second is amorphous HfO₂ with 6.7 OH per nm²"], "method": "Plane-wave PAW DFT, on periodic slabs. Learned potentials quenched any glass and proposed the poses and paths, and r²SCAN+rVV10 refined the lowest, so it gives the structures, bond lengths and charges. The other functionals' energies are single points on those structures, with hybrids only where the slab has a gap. A lower pose or path may exist, and only a few sorts of first reaction were searched.", "known_errors": "Such calculations failed our test of whether they predict a measured selectivity. A kinetic rule, which we fixed beforehand, turned their energies into a call of growth on one surface, on the other, or with no selectivity. It was right for 22 of 50 published cases (44%), where always saying “no selectivity” is right for 25. Of the 25 selective cases it got 6 and had 3 backwards, and it called 9 of the other 25 selective. Where all the functionals agreed it was right for 19 of 38. On 24 further cases it got 11, as does that same guess. This tests the slabs, the energies and that rule together, and says nothing of any one energy's accuracy. The simpler comparisons of rates that are given here weren't tested themselves, and neither they nor the methods' agreement should be read as a forecast of whether or where a film grows. Each surface is one small, ideal patch, which is taken to stay as it is. A rate is that of the most reactive site that was found, however scarce, so a face with few such sites can seem as reactive as one with many. Steps, grain boundaries, dirt, later reactions, the precursor's decomposition in the gas and the growth of nuclei are left out, so a ratio of first steps' rates isn't a film's selectivity. This method's transition states missed our check against measurements: r²SCAN+rVV10 put 18 of 19, mostly of small molecules on silicon and metals, lower against the gas than experiments do, and was off by 0.38 eV on average (76% of their mean size, or 3.7 decades in a rate at 250 °C), and rev-vdW-DF2 by 0.30 eV (59%). A second check judged r²SCAN+rVV10's mean errors by pass marks that we fixed beforehand. Its measurements are mostly of small molecules, and its desorptions mostly of weakly bound ones, near 200 K. The 55 free-energy barriers to desorption from metals were 22% off, mostly too high, which passes, but is no better than guessing one value for all (rev-vdW-DF2 was 30% off, mostly too low, and misses). Without Au and Ag r²SCAN+rVV10's error is 32%, which would miss. The 31 on bare oxides and graphite were 18% off, which passes (rev-vdW-DF2 was 29% off, and misses). The 20 prefactors of desorption were 1.5 decades off, mostly too high, which only just passes, but is no better than guessing one value for all. The 16 free-energy barriers to a first reaction on metals were 26% off, mostly too low, which misses (rev-vdW-DF2 was 26% off, mostly too low, and misses). The 14 free-energy barriers to a layer's decomposition on metals were 51% off, mostly too high, which misses, and is no better than guessing one value for all (rev-vdW-DF2 was 50% off, and misses). The worst was four times too high, in a perfect layer that left its fragments no free site, and 3 more layers gave no value. The 10 chances that a precursor reacts at a collision were 4.2 decades off, too high in 8, which misses, and is no better than guessing one value for all (rev-vdW-DF2 was 4.0 decades off, too high in 8, and misses). About half of those references are our estimates from the dose that saturates a face, whereas the calculation is for its best site. The 12 chances that H₂ or CH₄ reacts at a collision with a metal were 1.6 decades off, too high in 12, which passes (rev-vdW-DF2 was 1.0 decades off, too high in 10, and passes). The 43 full layers' densities were 27% off, which misses. On metals the outcome was right for 42 of 43 molecules that react on heating, and 18 of 27 that leave whole, which misses. Another 5 of its slowest cases hadn't ended. No rate was checked for a precursor of Mo, Ru or Hf, on a native oxide, or for any precursor on a layer. The Mo₂N(001) slab isn't in its lowest form. The values here count from the slab as it was prepared, unless they say otherwise.", "definitions": "Energies are electronic ones, in eV, with no zero-point term. A binding energy, a top and a reaction energy count from the surface and the molecule apart, and are negative where they lie lower. A reaction's top is its highest saddle, or what stands in for one, and its products may lie higher still. Its barrier is that top above the whole molecule's bound state, as it's given. No barrier was searched between that state and the gas or a path's start, so the desorption barrier is taken as the binding's size. A reaction's values are those of the site where its path was followed, and its product may lie lower at another. A table of the fastest reaction's rates takes each method's own fastest at each temperature. A star marks what is bound to the surface, and ·H a molecule or ligand that has taken up a hydrogen.", "rates": {"about": "Rates are by transition-state theory, from each named method's energies on r²SCAN+rVV10's structures, with a value for each temperature. The spread is the range of the methods' logarithms. rev-vdW-DF2 and optB88-vdW are close kin, so their agreement shows little. Gases are ideal, with their translation, rigid rotation, symmetry number and spin. Calculated vibrations are r²SCAN+rVV10's harmonic ones, of the whole molecule and of the surface's light atoms that it engages. A small imaginary one counts as real, and any under 50 cm⁻¹ is raised to that. Estimated vibrations come from a rule of ours, which turns a gas's rigid motions into soft vibrations and is fitted to calculated ones, so their prefactors are only typical ones. On 919 calculated states, most of them outside that fit, it misses the free energy's thermal part by 12% on average (about 13-fold in a rate at 280 °C), and by far more with bulky ligands, so it's shifted to match a like calculated state where there is one. Where H₂ meets a precursor's fragment, the estimate for a top or an added product is instead the median of the like calculated ones, which misses those by 7% on average. Every site is taken to cover 0.2 nm², to match the calculated one, to ignore its neighbours and to trap each molecule that strikes it while it's empty. Desorption follows from that by detailed balance. “At once” marks a constant over kT/h, about 10¹³ s⁻¹, where this theory fails and no spread is given. A reaction's rate is how fast an unreacted site is converted for good, if that were its only reaction. A product can fall back until its by-product leaves, or until a further step uses it up, which is assumed to take a second. Only the time that a site spends unreacted is counted, so a rate can exceed that step's. An H atom that splits off an arriving molecule on a metal is assumed not to return. The rate includes the wait for a molecule, so it can't exceed the collisions, and methods that all reach that limit may still differ on the barrier. Tunnelling, other conformers and a weakly bound molecule's free gliding are left out, so the spread isn't the whole error. These are single steps on an ideal face, and not rates of growth.", "celsius": [250, 400, 550], "pressures_Pa": {"precursor": 10, "co-reactant": 100}}, "surfaces": {"Mo₂N(001)": {"is": "bare β-Mo₂N(001)", "note": "In r²SCAN+rVV10 this slab is slightly lower with weak magnetic moments, which may be an artefact of the functional.", "work_function_eV": {"r²SCAN+rVV10": 3.79}}, "HfO₂": {"is": "amorphous HfO₂ with 6.7 OH per nm²", "note": "This is one patch of 1.2 nm² of one glass, whose sites differ from each other and from other patches'.", "slab's_band_edges_from_the_vacuum_eV": {"r²SCAN+rVV10": {"highest_filled": -5.69, "lowest_empty": -1.4}, "HSE06-D3(BJ)": {"highest_filled": -6.39, "lowest_empty": -1.07}}}}, "precursor_on_the_clean_surfaces": {"Mo₂N(001)": {"cell": "1.44 nm², 96 atoms before the gas, 3×3 k-points and 540 eV", "whole_molecule": {"held_by": "2 bonds between its O and the face's Mo and 2 bonds between its Cl and the face's Mo", "shortest_distances_Å": {"its O to the face's Mo": 1.97, "its Cl to the face's Mo": 2.47}, "its_most_stretched_bond": "Mo–Cl, by 12%", "bader_charge_of_the_bound_molecule_e": -1.68, "binding_energy_eV": {"r²SCAN+rVV10": -5.79, "rev-vdW-DF2": -5.14, "optB88-vdW": -5.15, "spread": "0.65 eV (11%)"}, "vibrations": "calculated", "desorption": {"log10_prefactor_per_second_at_400_C": 19.0, "log10_rate_constant_per_second": {"r²SCAN+rVV10": [-35.5, -23.4, -15.7], "rev-vdW-DF2": [-29.3, -18.5, -11.7], "optB88-vdW": [-29.4, -18.6, -11.8], "spread": [6.2, 4.9, 4.0]}}}, "fastest_reaction_by_r²SCAN+rVV10_at_400_C": {"equation": "MoO₂Cl₂ → MoO₂Cl* + Cl*", "doubts": ["Some of these results are doubtful; see the notes after them."], "sort": "scission of its Mo–Cl bond", "lengths_at_its_top_Å": {"Mo–Cl, parting": 3.31}, "bader_charge_of_the_gas's_atoms_at_its_end_e": -1.78, "barrier_eV": {"r²SCAN+rVV10": 0.38, "rev-vdW-DF2": 0.39, "optB88-vdW": 0.37, "spread": "0.02 eV (5%)"}, "reaction_energy_eV": {"r²SCAN+rVV10": -5.44, "rev-vdW-DF2": -4.8, "optB88-vdW": -4.82, "spread": "0.64 eV (12%)"}, "vibrations": "calculated", "log10_prefactor_per_second_at_400_C": 13.0, "notes_on_the_results": {"doubts": ["By r²SCAN+rVV10 at 400 °C its product mostly falls back, so its rate rests on the assumed further step, and would be higher if that is quicker, as when its parts move apart on the metal or one of them desorbs."]}}, "log10_rate_of_the_fastest_reaction_per_site_per_second": {"r²SCAN+rVV10": [-2.6, -1.9, -1.4], "rev-vdW-DF2": [-2.6, -1.9, -1.4], "optB88-vdW": [-2.5, -1.8, -1.3], "spread": [0.1, 0.1, 0.1]}}, "HfO₂": {"cell": "1.19 nm², 105 atoms before the gas, 1×1 k-points and 540 eV", "doubts": ["Some of these results are doubtful; see the notes after them."], "whole_molecule": {"held_by": "2 bonds between its Mo and the face's O, 1 bond between its O and the face's Hf, 1 hydrogen bond between its Cl and the face's H and 1 hydrogen bond between its O and the face's H", "shortest_distances_Å": {"its Mo to the face's O": 2.07, "its O to the face's Hf": 2.21, "its Cl to the face's H": 2.14}, "its_most_stretched_bond": "Mo–Cl, by 9%", "bader_charge_of_the_bound_molecule_e": -0.22, "binding_energy_eV": {"r²SCAN+rVV10": -1.92, "rev-vdW-DF2": -1.5, "optB88-vdW": -1.7, "HSE06-D3(BJ)": -1.88, "ωB97M-V": -1.86, "spread": "0.42 eV (22%)"}, "vibrations": "calculated", "desorption": {"log10_prefactor_per_second_at_400_C": 18.1, "log10_rate_constant_per_second": {"r²SCAN+rVV10": [0.8, 4.7, 7.1], "rev-vdW-DF2": [4.8, 7.8, 9.7], "optB88-vdW": [3.0, 6.4, 8.5], "HSE06-D3(BJ)": [1.3, 5.0, 7.4], "ωB97M-V": [1.4, 5.1, 7.5], "spread": [4.0, 3.1, 2.6]}}}, "fastest_reaction_by_r²SCAN+rVV10_at_400_C": {"equation": "O–H* + MoO₂Cl₂ → O–MoO₂Cl* + HCl", "doubts": ["Some of these results are doubtful; see the notes after them."], "sort": "exchange of its Cl with the face's O–H", "lengths_at_its_top_Å": {"O–H, parting": 1.37, "H–Cl, forming": 1.44, "Mo–O, forming": 1.89}, "barrier_eV": {"r²SCAN+rVV10": 0.59, "rev-vdW-DF2": 0.48, "optB88-vdW": 0.54, "HSE06-D3(BJ)": 0.46, "ωB97M-V": 0.71, "spread": "0.25 eV (42%)"}, "reaction_energy_with_the_by_product_in_the_gas_eV": {"r²SCAN+rVV10": -1.02, "rev-vdW-DF2": -0.77, "optB88-vdW": -0.89, "HSE06-D3(BJ)": -1.1, "ωB97M-V": -1.01, "spread": "0.33 eV (32%)"}, "the_same_with_the_product_settled_to_a_lower_form_which_the_rates_do_not_use_eV": {"r²SCAN+rVV10": -1.22, "rev-vdW-DF2": -0.93, "optB88-vdW": -1.05, "HSE06-D3(BJ)": -1.31, "ωB97M-V": -1.21, "spread": "0.38 eV (31%)"}, "desorption_barrier_of_the_by_product_eV": {"r²SCAN+rVV10": 0.36, "rev-vdW-DF2": 0.33, "optB88-vdW": 0.36, "HSE06-D3(BJ)": 0.38, "ωB97M-V": 0.28, "spread": "0.10 eV (28%)"}, "vibrations": "calculated", "log10_prefactor_per_second_at_400_C": 12.4, "notes_on_the_results": {"doubts": ["An approximate top stands in for its transition state, so its rate is rough.", "Its top is a saddle that a separate search of ours found, and wasn't converged again here."]}}, "log10_rate_of_the_fastest_reaction_per_site_per_second": {"r²SCAN+rVV10": [4.2, 4.2, 4.1], "rev-vdW-DF2": [4.2, 4.2, 4.0], "optB88-vdW": [4.2, 4.2, 4.1], "HSE06-D3(BJ)": [4.2, 4.2, 4.1], "ωB97M-V": [4.2, 4.2, 4.1], "spread": [0.0, 0.0, 0.1]}, "other_reactions": [{"equation": "MoO₂Cl₂ → MoO₂Cl* + Cl*", "doubts": ["Some of these results are doubtful; see the notes after them."], "r²SCAN+rVV10": {"reaction_energy_eV": -1.87}, "notes_on_the_results": {"doubts": ["At 400 °C its product mostly falls back.", "One of its bonds parts where no saddle was located, so its saddle is that of another stage.", "Its saddle is very loose, or another motion's."]}}, {"equation": "O–H* + MoO₂Cl₂ → O–MoOCl₂(OH)*", "doubts": ["Some of these results are doubtful; see the notes after them."], "r²SCAN+rVV10": {"reaction_energy_eV": -1.96}, "notes_on_the_results": {"doubts": ["At 400 °C its product mostly falls back.", "Its reaction energy is that of a lower form of the product, to which no way was calculated."]}}], "notes_on_the_results": {"doubts": ["D3's coefficients for Mo switch near these structures, by a step of about 0.09 eV for each such atom, so HSE06-D3(BJ)'s values are less sure."]}}}, "co_reactant_on_the_clean_surface": {"Mo₂N(001)": {"cell": "1.44 nm², 96 atoms before the gas, 3×3 k-points and 510 eV", "whole_molecule": {"held_by": "2 bonds between its H and the face's Mo", "shortest_distances_Å": {"its H to the face's Mo": 1.89}, "its_most_stretched_bond": "H–H, by 15%", "bader_charge_of_the_bound_molecule_e": -0.16, "binding_energy_eV": {"r²SCAN+rVV10": -0.64, "rev-vdW-DF2": -0.51, "optB88-vdW": -0.49, "spread": "0.15 eV (23%)"}, "vibrations": "calculated", "desorption": {"log10_prefactor_per_second_at_400_C": 15.3, "log10_rate_constant_per_second": {"r²SCAN+rVV10": [10.0, 11.2, 12.0], "rev-vdW-DF2": [11.3, 12.2, 12.8], "optB88-vdW": [11.5, 12.4, 12.9], "spread": [1.5, 1.2, 0.9]}}}, "fastest_reaction_by_r²SCAN+rVV10_at_400_C": {"equation": "H₂ → H* + H*, on the face's metal atoms", "doubts": ["Some of these results are doubtful; see the notes after them."], "sort": "scission of its H–H bond on the face's metal atoms", "lengths_at_its_top_Å": {"H–H, parting": 1.34}, "bader_charge_of_the_gas's_atoms_at_its_end_e": -0.94, "barrier_eV": {"r²SCAN+rVV10": 0.17, "rev-vdW-DF2": 0.21, "optB88-vdW": 0.22, "spread": "0.05 eV (29%)"}, "top_eV": {"r²SCAN+rVV10": -0.47, "rev-vdW-DF2": -0.3, "optB88-vdW": -0.27, "spread": "0.20 eV (43%)"}, "reaction_energy_eV": {"r²SCAN+rVV10": -0.92, "rev-vdW-DF2": -0.88, "optB88-vdW": -0.73, "spread": "0.19 eV (21%)"}, "vibrations": "calculated", "log10_prefactor_per_second_at_400_C": 13.4, "notes_on_the_results": {"doubts": ["By r²SCAN+rVV10 at 400 °C its H could return within a second, so its rate holds only if that H is carried off.", "Its reaction energy is that of a lower form of the product, to which no way was calculated."]}}, "log10_rate_of_the_fastest_reaction_per_site_per_second": {"r²SCAN+rVV10": [6.2, 6.1, 6.0], "rev-vdW-DF2": [6.1, 5.9, 5.7], "optB88-vdW": [6.1, 5.8, 5.5], "spread": [0.1, 0.3, 0.5]}, "other_reactions": [{"equation": "H₂ → H* + H*, with one H going to the face's N", "doubts": ["Some of these results are doubtful; see the notes after them."], "r²SCAN+rVV10": {"top_eV": 0.46, "reaction_energy_eV": -0.08}, "notes_on_the_results": {"doubts": ["At 400 °C its product mostly falls back.", "Its reaction energy is that of a lower form of the product, to which no way was calculated."]}}]}}, "co_reactant_on_what_the_precursor_leaves_at_250_C": {"HfO₂": {"the_fragment": "It's the product of O–H* + MoO₂Cl₂ → O–MoO₂Cl* + HCl. The fragment is taken as given. By r²SCAN+rVV10 at 250 °C and 10 Pa it forms at 10^4.2 s⁻¹ for each site. That first reaction has doubts of its own. An atom that is called the face's may be the fragment's.", "cell": "1.19 nm², 108 atoms before the gas, 1×1 k-points and 540 eV", "doubts": ["Some of these results are doubtful; see the notes after them."], "whole_molecule": {"held_by": "no bond or hydrogen bond, going by distances", "shortest_distances_Å": {"its H to the face's Hf": 3.26}, "bader_charge_of_the_bound_molecule_e": 0.0, "binding_energy_eV": {"r²SCAN+rVV10": -0.11, "rev-vdW-DF2": -0.09, "optB88-vdW": -0.12, "HSE06-D3(BJ)": -0.13, "ωB97M-V": -0.13, "spread": "0.04 eV (36%)"}, "vibrations": "calculated", "desorption": {"log10_prefactor_per_second_at_400_C": 12.9, "log10_rate_constant_per_second": {"r²SCAN+rVV10": [12.9, 12.9, 12.9], "rev-vdW-DF2": ["at once", 13.1, 13.0], "optB88-vdW": [12.8, 12.9, 12.8], "HSE06-D3(BJ)": [12.7, 12.8, 12.8], "ωB97M-V": [12.7, 12.8, 12.8], "spread": [null, 0.3, 0.2]}}}, "fastest_reaction_by_r²SCAN+rVV10_at_400_C": {"equation": "MoO₂Cl* + H₂ → MoHO₂* + HCl", "sort": "transfer of its hydrogen to the fragment's Cl", "lengths_at_its_top_Å": {"H–H, parting": 0.98, "H–Cl, forming": 1.57, "Mo–H, forming": 1.86}, "barrier_eV": {"r²SCAN+rVV10": 1.25, "rev-vdW-DF2": 1.19, "optB88-vdW": 1.25, "HSE06-D3(BJ)": 1.26, "ωB97M-V": 1.45, "spread": "0.26 eV (21%)"}, "top_eV": {"r²SCAN+rVV10": 1.14, "rev-vdW-DF2": 1.1, "optB88-vdW": 1.13, "HSE06-D3(BJ)": 1.13, "ωB97M-V": 1.32, "spread": "0.22 eV (19%)"}, "reaction_energy_with_the_by_product_in_the_gas_eV": {"r²SCAN+rVV10": 1.45, "rev-vdW-DF2": 1.33, "optB88-vdW": 1.4, "HSE06-D3(BJ)": 1.32, "ωB97M-V": 1.21, "spread": "0.24 eV (17%)"}, "desorption_barrier_of_the_by_product_eV": {"r²SCAN+rVV10": 0.41, "rev-vdW-DF2": 0.37, "optB88-vdW": 0.4, "HSE06-D3(BJ)": 0.39, "ωB97M-V": 0.15, "spread": "0.26 eV (63%)"}, "vibrations": "calculated", "log10_prefactor_per_second_at_400_C": 10.5}, "log10_rate_of_the_fastest_reaction_per_site_per_second": {"r²SCAN+rVV10": [-7.9, -5.2, -3.6], "rev-vdW-DF2": [-7.3, -4.9, -3.4], "optB88-vdW": [-7.6, -5.1, -3.5], "HSE06-D3(BJ)": [-7.6, -5.1, -3.5], "ωB97M-V": [-9.5, -6.6, -4.7], "spread": [2.2, 1.7, 1.3]}, "other_reactions": [{"equation": "MoO₂Cl* + H₂ → MoHOCl(OH)*", "r²SCAN+rVV10": {"top_eV": 1.35, "reaction_energy_eV": 0.51}, "notes_on_the_results": {"doubts": ["At 400 °C its product mostly falls back."]}}], "notes_on_the_results": {"doubts": ["D3's coefficients for Mo switch near these structures, by a step of about 0.09 eV for each such atom, so HSE06-D3(BJ)'s values are less sure."]}}}, "comparison": {"about": "These are calculated steps on ideal slabs, and no forecast of whether or where a film grows, even where the methods agree. A rule that we built on such steps called 22 of 50 published cases of selective deposition rightly (44%), where always saying “no selectivity” gets 25. What follows comes from the same states as the rates above. The precursor's uptake is how often an empty site gains it for at least a second. Where the bound molecule stays that long, every collision is assumed to count, less any that a calculated saddle before that state turns back. Otherwise it's the collisions times the chance of its likeliest reaction that leaves its central atom there. It has a range where a product can fall back or carry that atom off, or where the whole molecule, if it ignored its neighbours, would fill most sites but leaves within a second, as the further step that uses that state up takes a second or no time. Where r²SCAN+rVV10 has a by-product leave within that second, its calculated exit is the further step, and gives no range.", "log10_of_the_precursor's_uptake_on_Mo₂N(001)_over_that_on_HfO₂": {"r²SCAN+rVV10": [0.0, 0.0, 0.0], "rev-vdW-DF2": [0.0, 0.0, 0.1], "optB88-vdW": [0.0, 0.0, 0.0], "spread": [0.0, 0.0, 0.1]}, "at_400_C": "By r²SCAN+rVV10, on Mo₂N(001) the precursor binds by 5.8 eV and stays, and is assumed to be taken up at every collision, which is an upper limit, as any barrier on its way in is left out. On HfO₂ the precursor is taken up by reacting (O–H* + MoO₂Cl₂ → O–MoO₂Cl* + HCl), at very roughly 10^4 s⁻¹. On HfO₂ the top is approximate, so the rate is rough. Its calculated uptake is within tenfold on the two by all 3 methods. It's over 1 s⁻¹ on both by all 3 methods."}}